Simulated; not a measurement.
{"formula": "PbMnPuO5", "space_group": "P-1", "property": "electric field gradients and quadrupole couplings", "method": {"name": "r²SCAN+U (U = 1.7 eV on Mn and 1 eV on Pu)", "program": "dft", "known_error": "In our tests on 74 crystals, none a known magnet or with a U, 83 quadrupole couplings lay typically 10% from the measured ones, but small ones can be far off, and in four salts with nearly degenerate d orbitals Fe's Mössbauer splittings were mostly 1.6 to 3 times too large."}, "notes": ["The gradients are for atoms at rest. Vzz is the tensor's principal value of largest size. A coupling is the size of eQVzz/h, for the isotope's tabulated quadrupole moment Q (Stone, IAEA, INDC(NDS)-0833, 2021). A site's number counts its element's sites in the structure's order.", "Spin–orbit coupling is left out, which can move the gradients at and beside Pb and Pu. In our tests it moved some heavy elements' by next to nothing, and Bi's in Bi₂Se₃ by over half.", "We haven't compared a gradient at Pb with measurement, so the known error doesn't cover it.", "The gradients are those of the magnetic state, whose order, uneven filling of the orbitals or slight distortion can give a site a gradient or an asymmetry that the structure's symmetry forbids. Where it makes a site's atoms differ, the largest is given. An NQR line leaves out the hyperfine field of that order, which would split it.", "The remaining notes are on the crystal's structure and ground state.", "In our tests on oxides, the gap in r²SCAN with a U missed measured ones by 0.5 eV on average, and was about as often too wide as too narrow.", "r²SCAN+U can choose the wrong magnetic order, or give one to a crystal that really has none."], "caution": "Some of these results are doubtful; see the notes after them.", "values": {"sites": {"Pb": {"Vzz_1e21_V_per_m2": -21.4, "asymmetry": 0.41}, "Mn": {"Vzz_1e21_V_per_m2": 3.14, "asymmetry": 0.77, "Vzz_axis": "at 84° to its shortest bond (to O)", "isotope": "55Mn", "quadrupole_coupling_size_MHz": 25.1, "highest_NQR_line_MHz": 6.89}, "Pu1": {"Vzz_1e21_V_per_m2": null}, "Pu2": {"Vzz_1e21_V_per_m2": null}, "O1": {"Vzz_1e21_V_per_m2": -4.41, "asymmetry": 0.19, "isotope": "17O", "quadrupole_coupling_size_MHz": 2.73, "highest_NQR_line_MHz": 0.813}, "O2": {"Vzz_1e21_V_per_m2": -3.45, "asymmetry": 0.98, "isotope": "17O", "quadrupole_coupling_size_MHz": 2.14, "highest_NQR_line_MHz": 0.567}, "O3": {"Vzz_1e21_V_per_m2": 5.2, "asymmetry": 0.34, "isotope": "17O", "quadrupole_coupling_size_MHz": 3.22, "highest_NQR_line_MHz": 0.944}, "O4": {"Vzz_1e21_V_per_m2": -4.13, "asymmetry": 0.22, "isotope": "17O", "quadrupole_coupling_size_MHz": 2.56, "highest_NQR_line_MHz": 0.76}, "O5": {"Vzz_1e21_V_per_m2": 4.56, "asymmetry": 0.59, "isotope": "17O", "quadrupole_coupling_size_MHz": 2.82, "highest_NQR_line_MHz": 0.8}}}, "structure": {"cell": {"a": 5.984, "b": 6.27, "c": 7.935, "alpha": 100.75, "beta": 109.87, "gamma": 108.1}, "sites": [["Pb", "2i", 0.0709, 0.4433, 0.7542], ["Mn", "2i", 0.4045, 0.0334, 0.7123], ["Pu", "1a", 0, 0, 0], ["Pu", "1h", 0.5, 0.5, 0.5], ["O", "2i", 0.2025, 0.3559, 0.2215], ["O", "2i", 0.213, 0.8537, 0.1759], ["O", "2i", 0.261, 0.0907, 0.9002], ["O", "2i", 0.2659, 0.6958, 0.5494], ["O", "2i", 0.3053, 0.2501, 0.5755]], "relaxed_in": "r²SCAN+U (U = 1.7 eV on Mn and 1 eV on Pu)", "starting_structure": "a calculated one from the Alexandria database"}, "ground_state": {"method": "r²SCAN+U", "program": "dft", "energy_above_hull_meV_per_atom": 261, "magnetic_order": "ferromagnetic"}, "notes_on_the_results": {"notes": ["In 10²¹ V/m², Vzz comes out as +20.4 (asymmetry 0.29) at Pu1 and −38.5 (asymmetry 0.20) at Pu2. That isn't given as a value, since the f shell may be partly filled, and this calculation can't be relied on for which of its orbitals are filled.", "By Löwdin's projections, Mn's d orbitals hold 5.18 electrons, and dxy + dx²−y² − (dxz + dyz)/2 − dz² is +0.01, with z along the axis of Vzz. These counts move charge from anions to cations, so they compare only between sites with like neighbours, and to about 0.03 electron. A positive imbalance makes Vzz more positive, but uneven p orbitals, which aren't counted, often outweigh it.", "Where the asymmetry is near 1, Vzz's sign and axis say little.", "The remaining notes are on the crystal's structure and ground state.", "The crystal's relaxation began in space group C2/c with 16 atoms in the primitive cell, and didn't keep that symmetry.", "The ground state's moments on plutonium are the spins alone, without the orbital moments that spin–orbit coupling brings. The real moments on plutonium, and their order, may be quite different, or they may vanish.", "The electrons with a U may settle in several states, and this is the lowest that a search found in this cell. An order of f orbitals can distort a crystal far more here than it really does."]}, "run_times": {"this_property": ["r²SCAN+U single point with electric field gradients (32 atoms, 100 k-points, spin-polarised): 4.0 min on 16 vCPUs (Intel Xeon).", "r²SCAN+U single point (32 atoms, 100 k-points, spin-polarised): 4.1 min on 16 vCPUs (Intel Xeon).", "Together these used 2.2 vCPU-hours."]}}